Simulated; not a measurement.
{"formula": "BeAl2O4", "space_group": "Pnma", "property": "the gap in a hybrid that is tuned to an exact condition in this crystal", "method": {"name": "an optimally tuned hybrid, starting from the crystal as relaxed in r²SCAN", "program": "Our DFT code; Quantum ESPRESSO 7.5 and the patched development version 8.0dev_s227 for the tuning; Wannier90 4.0.3", "run_in": "an optimally tuned hybrid", "in_general": "It is a PBE-based variant of Wing et al.'s hybrid (arXiv:2012.03278). Exact exchange has a share 1/ε∞ at long range. At short range it is tuned until removing an electron from a valence Wannier function costs its level's depth. Elements beyond Ni bring spin–orbit coupling. On 16 simple solids' measured cells, ours missed measured gaps by 0.13 eV on average, 0.4 at worst, allowing for omitted zero-point motion. Quantum ESPRESSO gives the energies, Wannier90 the function, pydefect the images' term and our DFT code the bands. Our own scripts find the share and the function's level and spread, and take spin–orbit coupling and off-mesh edges from a simpler hybrid.", "caveats": ["With r²SCAN's permittivity in place of a hybrid's, this version's gaps lay 0.1 eV under the published method's on average in 16 solids, and 0.3 eV under at most."]}, "notes": ["The crystal as relaxed in r²SCAN was calculated, with no atom moved, in a hybrid based on PBE whose share of exact exchange changes smoothly with the distance between electrons, from one value to another, and is half-way at 1.3 Å. That distance, set by a range parameter of 0.2 per bohr, is held fixed. Quantum ESPRESSO and Wannier90 tuned the share, and our DFT code gave the bands.", "The share at short range was tuned on a Wannier function of the topmost isolated valence bands (12 per formula unit), the one whose mean level was highest in a first trial. Its centre is at O, and its spread is 0.82 Å².", "This is the gap of a rigid lattice. Zero-point motion narrows MgO's by 0.5 eV and LiF's by 1.2 (Miglio et al., arXiv:2011.12765; Engel et al., arXiv:2205.04265)."], "structure": {"cell": {"a": 9.403, "b": 5.473, "c": 4.422}, "sites": [["Be", "4c", 0.0925, 0.25, 0.4328], ["Al", "4a", 0, 0, 0], ["Al", "4c", 0.2726, 0.25, 0.9949], ["O", "4c", 0.0903, 0.25, 0.7868], ["O", "4c", 0.4333, 0.25, 0.241], ["O", "8d", 0.1632, 0.0157, 0.2568]], "relaxed_in": "r²SCAN", "starting_structure": "a measured one from the Crystallography Open Database"}, "values": {"band_gap_by_the_optimally_tuned_hybrid_in_eV": 10.15, "excess_of_the_least_direct_gap_over_the_band_gap_by_the_optimally_tuned_hybrid_in_eV": 0, "tuned_share_of_exact_exchange_at_short_range_in_%": 36.2, "spread_of_the_Wannier_function_that_it's_tuned_on_in_Å²": 0.82}, "notes_on_the_results": {"notes": ["At long range the share is 33.5%, the inverse of the electronic permittivity, which by perturbation theory in r²SCAN is 2.99, the mean of the principal values 2.98, 2.98 and 3.00.", "In exact theory, taking an electron out of the highest filled level costs just that level's depth. A solid's bands are too spread out to show whether a hybrid obeys this, so it is asked of the function. In a cell of 112 atoms, with 0.72 eV added for the hole's periodic images, taking the electron out cost 0.15 eV more than the depth at a share of 33%, and 0.03 eV less than the depth at a share of 37%. A straight line through those gives the tuned share, 36.2%. An error of a tenth in the images' term would move that by 1.6 points.", "Band gap in the tuned hybrid, without spin–orbit coupling: 10.15 eV, direct, at Γ."]}, "run_times": {"this_calculation": ["Our DFT code, r²SCAN DFPT permittivity and Born charges with their ground state (28 atoms, 48 k-points): 3.1 min on 16 vCPUs (Intel Xeon).", "pydefect, image-charge correction: 2 s on 4 vCPUs (AMD EPYC).", "Our DFT code, PBE-based global hybrid single point with band energies (28 atoms, 30 k-points, bands at 4 k-points): 36 s on 16 vCPUs (AMD EPYC).", "Our DFT code, range-separated hybrid single point (28 atoms, 30 k-points): 30 s on 16 vCPUs (AMD EPYC)."]}}